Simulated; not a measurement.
{"material": "amorphous SiO₂/largely crystalline HfO₂ with an oxide layer of Na", "family": "dipole layers between amorphous silica and largely crystalline hafnia", "design": {"dopant": "Na", "codopant": null, "share": 50}, "added_cations_1e14_per_cm2": {"Na": 7.26}, "method": "Learned potentials made this structure. NEP89 quenched the two films, and PET-MAD relaxed them, and then, with every mass set to 25 u, melted the middle of the stack at 5000 K, held it at 3200 K for 4.5 ps, cooled it to 1400 K in 9 ps and then to 100 K, and relaxed it. r²SCAN at 500 eV (PAW, Γ point, dipole correction) then relaxed it for up to 12 steps, towards 0.12 eV/Å. Atoms tagged 0 stayed where the potentials put them, and those tagged 2 moved as one body. The undoped stacks' and crystalline oxides' values were calculated beforehand in the DFT code, with the same PAW files. A threshold shift is the vacuum step of a blank, which is the same stack with a layer of HfO₂, less this stack's.", "check_against_measurements": "This method missed its check: for six elements, differences between mean shifts were 0.32 V off, where 0.25 was allowed and predicting no change gives 0.44. That supports a large change's direction, and not its size. The other quantities are unchecked. No measured shift was compared for Na.", "limits": "There is no silicon channel, gate metal or fixed charge, and the layer was put at the interface by hand. The potentials have no explicit long-range electrostatics. PET-MAD's energies favour large dipoles more than r²SCAN's do, so it probably exaggerates differences between layers. The slab's free faces can set its gap. The melt's height is fixed by an assumed volume for each oxide, which the added thickness mostly repeats.", "note": "This is one small glass. Its step scatters from glass to glass by 0.6 to 1.2 V, depending on the layer, so only the mean of many is a prediction. A state's shares are as the DFT code divides it among the atoms, and another division would give other shares.", "zero_of_the_shifts": "The blank only adds HfO₂ to HfO₂, which should shift nothing, yet its vacuum step lies 0.26 ± 0.05 V from that of the stack with no layer, for an unknown cause. So the zero of these shifts is unsure by about that much, and those from the blank were mostly more negative than the measured ones.", "threshold_shift_of_all_cells_V": {"mean": -1.595, "standard_error": 0.097, "cells": 127, "mean_from_the_stack_with_no_layer": -1.33}, "r2SCAN": {"vacuum_step_hafnia_less_silica_eV": 0.098, "slab_gap_eV": 3.678, "highest_filled_state_shares": {"Si": 0.04, "O": 0.94, "Hf": 0.01, "Na": 0.01}, "lowest_empty_state_shares": {"Si": 0.25, "O": 0.68, "Hf": 0.0, "Na": 0.07}, "threshold_shift_V": -1.699, "largest_force_left_eV_per_angstrom": 0.069, "dopants": {"Na": {"effective_coordination_number": 3.65, "oxygen_bond_angstrom": 2.36, "share_of_its_oxygens_on_Si": 0.52, "share_of_its_oxygens_on_Hf": 0.52}}, "Si_O_Si_bridges": 45, "oxygens_on_one_Si": 6, "O_O_bonds": 0}, "structure_from_the_learned_potentials": {"cell_angstrom": [10.5, 10.5, 28.0], "elements": "Si Si Si Si O Si O O O O O O O O Si O Si O O O O Si Si O Si O Si Si O Si O Si O O Si O O Si Si O Si O O O Si O Si O O O O O O O O Si O O O Si O O O O O O Si O O O Si O O O O Hf Hf Hf O O Hf O Hf O Hf O O Hf O O Hf Hf O O Hf Hf O O Hf Hf O O O O Hf O O Hf O Hf O O Hf O O O O O O O Hf O O O O Hf Hf O O O O O Hf Hf O O O O O O O O Hf Hf O Na Na Na O O O Na Na Na Na Na", "tags": "101101010100101010011001100100000010100100011100110111110010110101011110122222222111122111122121111111221112212121212212111211212211122212122222111111111111", "positions_angstrom": [[7.045, 0.005, 10.44], [0.029, 0.477, 6.231], [6.097, 2.462, 11.674], [1.413, 1.171, 10.074], [0.359, 4.674, 5.592], [9.931, 3.334, 10.884], [9.82, 3.483, 7.614], [5.924, 9.869, 14.391], [0.684, 6.24, 7.802], [6.598, 3.733, 12.42], [0.181, 1.954, 5.58], [3.672, 9.9, 7.883], [0.031, 7.197, 10.204], [10.15, 7.222, 5.603], [4.559, 4.01, 9.492], [7.643, 7.976, 5.681], [10.343, 6.031, 9.21], [6.54, 6.491, 7.479], [8.519, 3.264, 5.311], [5.726, 10.439, 9.45], [3.214, 6.955, 14.199], [5.299, 6.483, 8.491], [2.772, 0.63, 7.282], [5.39, 1.382, 12.7], [5.543, 10.259, 12.926], [7.267, 3.893, 7.533], [9.726, 9.904, 8.752], [2.054, 4.14, 10.826], [4.418, 3.445, 7.982], [9.18, 8.419, 6.108], [9.658, 9.838, 5.432], [4.358, 3.107, 6.412], [4.987, 6.878, 5.4], [2.139, 1.494, 8.51], [0.696, 4.754, 13.388], [1.559, 10.446, 6.44], [1.786, 8.35, 12.337], [0.732, 6.16, 6.172], [6.57, 6.749, 5.891], [5.276, 7.96, 9.083], [3.713, 6.039, 6.063], [9.44, 8.628, 7.727], [3.912, 6.239, 7.667], [5.023, 2.864, 10.479], [4.537, 9.392, 9.177], [3.208, 4.83, 9.966], [8.556, 4.02, 8.488], [9.779, 0.637, 7.676], [7.22, 1.537, 10.887], [0.518, 6.384, 13.572], [2.232, 6.563, 5.67], [10.41, 1.853, 10.497], [5.6, 5.297, 9.547], [6.597, 9.669, 11.766], [8.558, 3.525, 10.037], [2.768, 9.469, 11.706], [7.074, 5.351, 5.24], [8.817, 5.601, 8.811], [10.024, 3.952, 12.399], [9.993, 3.36, 6.003], [0.502, 4.527, 10.077], [2.022, 0.348, 11.386], [3.708, 4.437, 5.715], [0.632, 10.091, 9.512], [3.584, 1.677, 6.323], [1.991, 4.596, 12.372], [7.146, 3.866, 5.909], [2.185, 2.592, 10.676], [3.375, 9.015, 10.247], [8.417, 9.958, 9.749], [1.819, 7.55, 13.832], [5.812, 2.971, 5.678], [5.947, 4.908, 17.296], [0.751, 6.556, 22.707], [7.755, 6.555, 22.7], [4.254, 10.437, 21.229], [6.003, 2.601, 22.33], [7.754, 10.438, 21.231], [6.004, 4.072, 20.937], [9.506, 6.6, 20.744], [9.503, 2.601, 22.336], [6.828, 7.383, 16.46], [5.992, 6.606, 18.477], [9.586, 5.791, 16.927], [0.567, 9.332, 16.602], [6.005, 6.599, 20.744], [9.504, 4.072, 20.946], [4.102, 3.981, 17.267], [2.605, 5.452, 17.0], [0.755, 5.605, 18.978], [7.912, 9.175, 17.254], [7.754, 5.186, 21.227], [7.75, 3.749, 22.757], [9.842, 8.632, 18.172], [0.754, 5.188, 21.232], [7.934, 4.201, 17.305], [2.064, 2.978, 17.526], [7.89, 5.34, 19.039], [0.799, 4.483, 16.975], [2.571, 1.189, 18.468], [9.815, 3.229, 17.706], [6.226, 10.327, 17.09], [2.5, 1.352, 20.747], [2.503, 9.325, 20.946], [9.387, 1.384, 18.512], [0.707, 0.571, 19.074], [2.144, 0.242, 16.761], [0.752, 10.439, 21.233], [6.006, 1.349, 20.747], [8.244, 6.696, 15.201], [2.5, 6.603, 20.749], [4.427, 2.373, 18.392], [4.254, 5.187, 21.228], [7.375, 2.376, 17.922], [4.255, 6.554, 22.702], [7.59, 6.893, 13.438], [9.503, 9.323, 20.941], [4.254, 3.746, 22.755], [4.168, 0.018, 19.114], [6.004, 9.321, 20.94], [5.948, 1.031, 18.62], [7.834, 0.117, 19.123], [4.438, 3.121, 15.597], [0.753, 1.306, 22.707], [7.85, 4.667, 15.41], [9.466, 6.812, 18.713], [2.504, 2.6, 22.332], [7.588, 7.859, 18.805], [7.752, 8.997, 22.757], [0.75, 8.998, 22.758], [1.748, 8.108, 17.605], [4.243, 5.335, 19.146], [2.709, 6.75, 18.585], [2.502, 7.851, 22.334], [4.254, 8.996, 22.756], [0.754, 3.749, 22.76], [9.145, 8.455, 15.747], [7.754, 1.306, 22.706], [4.426, 7.726, 18.193], [4.253, 1.304, 22.701], [2.504, 4.073, 20.943], [9.503, 1.352, 20.75], [6.004, 7.849, 22.33], [9.503, 7.85, 22.33], [0.819, 4.106, 14.871], [4.12, 9.254, 16.581], [1.74, 8.146, 8.935], [5.808, 4.4, 14.346], [4.054, 9.63, 12.65], [9.419, 0.289, 16.89], [1.174, 8.654, 14.828], [9.795, 8.036, 12.191], [7.305, 5.611, 11.638], [5.343, 7.675, 14.152], [2.469, 2.061, 15.129], [6.059, 1.409, 15.295]]}, "structure_after_r2SCAN": {"cell_angstrom": [10.5, 10.5, 28.0], "elements": "Si Si Si Si O Si O O O O O O O O Si O Si O O O O Si Si O Si O Si Si O Si O Si O O Si O O Si Si O Si O O O Si O Si O O O O O O O O Si O O O Si O O O O O O Si O O O Si O O O O Hf Hf Hf O O Hf O Hf O Hf O O Hf O O Hf Hf O O Hf Hf O O Hf Hf O O O O Hf O O Hf O Hf O O Hf O O O O O O O Hf O O O O Hf Hf O O O O O Hf Hf O O O O O O O O Hf Hf O Na Na Na O O O Na Na Na Na Na", "tags": "101101010100101010011001100100000010100100011100110111110010110101011110122222222111122111122121111111221112212121212212111211212211122212122222111111111111", "positions_angstrom": [[7.032, -0.001, 10.337], [0.029, 0.477, 6.231], [6.127, 2.457, 11.616], [1.387, 1.149, 10.054], [0.359, 4.674, 5.592], [9.942, 3.304, 10.829], [9.82, 3.483, 7.614], [6.077, 9.785, 14.217], [0.684, 6.24, 7.802], [6.678, 3.74, 12.291], [0.181, 1.954, 5.58], [3.672, 9.9, 7.883], [0.037, 7.165, 10.206], [10.15, 7.222, 5.603], [4.571, 4.005, 9.481], [7.643, 7.976, 5.681], [10.346, 6.015, 9.2], [6.54, 6.491, 7.479], [8.519, 3.264, 5.311], [5.832, 10.465, 9.212], [3.391, 6.809, 13.87], [5.299, 6.483, 8.491], [2.772, 0.63, 7.282], [5.451, 1.383, 12.655], [5.525, 10.25, 12.841], [7.267, 3.893, 7.533], [9.726, 9.904, 8.752], [2.052, 4.127, 10.741], [4.418, 3.445, 7.982], [9.18, 8.419, 6.108], [9.658, 9.838, 5.432], [4.358, 3.107, 6.412], [4.987, 6.878, 5.4], [2.139, 1.494, 8.51], [0.772, 4.704, 13.288], [1.559, 10.446, 6.44], [1.861, 8.262, 12.162], [0.732, 6.16, 6.172], [6.57, 6.749, 5.891], [5.249, 7.956, 9.083], [3.713, 6.039, 6.063], [9.44, 8.628, 7.727], [3.912, 6.239, 7.667], [5.003, 2.838, 10.457], [4.599, 9.433, 9.134], [3.196, 4.808, 9.875], [8.556, 4.02, 8.488], [9.779, 0.637, 7.676], [7.226, 1.514, 10.812], [0.596, 6.328, 13.523], [2.232, 6.563, 5.67], [10.374, 1.821, 10.405], [5.606, 5.292, 9.54], [6.411, 9.637, 11.565], [8.549, 3.519, 10.025], [2.771, 9.521, 11.718], [7.074, 5.351, 5.24], [8.817, 5.601, 8.811], [10.089, 3.907, 12.328], [9.993, 3.36, 6.003], [0.5, 4.502, 10.001], [1.921, 0.343, 11.41], [3.708, 4.437, 5.715], [0.652, 10.064, 9.478], [3.584, 1.677, 6.323], [2.042, 4.631, 12.255], [7.146, 3.866, 5.909], [2.139, 2.572, 10.664], [3.5, 9.196, 10.288], [8.439, 9.93, 9.756], [1.98, 7.441, 13.649], [5.812, 2.971, 5.678], [6.12, 4.805, 16.886], [0.935, 6.444, 22.338], [7.939, 6.444, 22.33], [4.438, 10.325, 20.86], [6.188, 2.49, 21.96], [7.938, 10.327, 20.862], [6.188, 3.96, 20.568], [9.69, 6.489, 20.375], [9.687, 2.489, 21.967], [7.061, 7.265, 16.069], [6.174, 6.484, 18.101], [9.774, 5.714, 16.592], [0.759, 9.318, 16.37], [6.189, 6.488, 20.375], [9.689, 3.96, 20.576], [4.242, 3.901, 16.935], [2.761, 5.403, 16.667], [0.926, 5.511, 18.643], [8.082, 9.08, 16.873], [7.938, 5.075, 20.857], [7.934, 3.637, 22.388], [9.963, 8.553, 17.821], [0.938, 5.077, 20.863], [8.107, 4.094, 16.922], [2.251, 2.923, 17.289], [8.051, 5.231, 18.665], [0.968, 4.404, 16.773], [2.767, 1.112, 18.142], [9.967, 3.145, 17.429], [6.394, 10.216, 16.763], [2.685, 1.241, 20.378], [2.687, 9.213, 20.576], [9.558, 1.285, 18.164], [0.879, 0.431, 18.677], [2.342, 0.222, 16.413], [0.936, 10.327, 20.863], [6.19, 1.237, 20.377], [8.534, 6.616, 14.852], [2.684, 6.491, 20.379], [4.626, 2.276, 18.019], [4.438, 5.076, 20.859], [7.534, 2.254, 17.46], [4.44, 6.442, 22.333], [7.901, 6.902, 13.09], [9.687, 9.212, 20.571], [4.439, 3.635, 22.386], [4.354, -0.083, 18.743], [6.189, 9.209, 20.571], [6.135, 0.935, 18.264], [8.017, 0.026, 18.757], [4.533, 3.066, 15.257], [0.937, 1.195, 22.338], [8.091, 4.585, 15.034], [9.611, 6.73, 18.363], [2.688, 2.489, 21.963], [7.744, 7.758, 18.432], [7.936, 8.886, 22.388], [0.935, 8.887, 22.389], [1.917, 8.134, 17.462], [4.444, 5.24, 18.78], [2.909, 6.689, 18.24], [2.687, 7.74, 21.964], [4.438, 8.884, 22.387], [0.938, 3.637, 22.39], [9.365, 8.405, 15.371], [7.938, 1.194, 22.337], [4.625, 7.606, 17.76], [4.437, 1.193, 22.332], [2.688, 3.962, 20.574], [9.687, 1.24, 20.381], [6.188, 7.738, 21.96], [9.687, 7.738, 21.961], [0.954, 3.968, 14.698], [4.265, 9.258, 16.291], [1.813, 8.086, 9.161], [5.932, 4.454, 14.21], [3.958, 9.77, 12.759], [9.596, 0.227, 16.525], [1.469, 8.57, 14.671], [9.784, 8.042, 12.162], [7.404, 5.581, 11.404], [5.554, 7.577, 14.058], [2.589, 1.982, 14.799], [6.24, 1.415, 15.073]]}, "run_times": ["melt and quench of 2 cells with the learned potential PET-MAD, 64 runs (156 atoms): 2,113 to 5,849 s each on 4 vCPUs (AMD EPYC, Intel Xeon).", "r²SCAN relaxation, 127 runs (156 atoms): 108 to 734 s each on 16 vCPUs (AMD EPYC, Intel Xeon).", "HSE06 single point, 4 runs (156 atoms): 373 to 751 s each on 16 vCPUs (AMD EPYC, Intel Xeon)."]}